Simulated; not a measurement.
{"formula": "LaTaO4", "space_group": "C2/c", "property": "infrared spectrum", "method": {"name": "r²SCAN, from the harmonic vibrations at Γ and the Born charges", "program": "dft", "known_error": "In our tests of r²SCAN on 200 measured infrared and Raman lines of 41 crystals, half of the frequencies were within 1.6% and nine in ten within 7%, soft ones worst, but no intensity was compared with a measurement."}, "notes": ["By symmetry, the optical modes are 8Ag + 10Bg, seen in Raman spectra alone; and 7Au + 8Bu, seen in infrared spectra alone.", "Only a few kinds of bond are examined in naming a mode's motion, so it may also stretch others.", "The lines are at their harmonic, transverse frequencies. Stability away from Γ wasn't calculated. Intensities are areas, averaged over directions and for a mole of the formula as it's written. A relative one has the largest as 100, and is null where symmetry forbids the line. Brackets give the direction of the field that is absorbed. Only the main shares of the kinetic energy are given.", "The values leave out spin–orbit coupling.", "The remaining notes are on the crystal's structure and ground state.", "In a wide-gap oxide of Ti, V, Nb, Ta, Mo or W, the gap in r²SCAN is typically 0 to 15% below the measured edge of absorption, by our tests."], "caution": "Some of these results are doubtful; see the notes after them.", "values": {"infrared_active_lines": 15, "strongest_line_cm-1": 542, "its_intensity_km_per_mol": 1404, "total_intensity_km_per_mol": 6318, "highest_polar_longitudinal_frequency_cm-1": 820, "lines": [{"frequency_cm-1": 99, "symmetry": "Bg", "relative_intensity": null, "raman_active": true, "kinetic_energy": "Ta 52%, La 43%"}, {"frequency_cm-1": 101, "symmetry": "Ag", "relative_intensity": null, "raman_active": true, "kinetic_energy": "Ta 65%, La 22%", "motion": "shifts TaO₄ groups"}, {"frequency_cm-1": 125, "symmetry": "Bg", "relative_intensity": null, "raman_active": true, "kinetic_energy": "La 80%, Ta 18%"}, {"frequency_cm-1": 128, "symmetry": "Bu (⊥ b)", "relative_intensity": 51, "raman_active": false, "kinetic_energy": "O 84%", "motion": "bends TaO₄ groups"}, {"frequency_cm-1": 135, "symmetry": "Au (∥ b)", "relative_intensity": 5, "raman_active": false, "kinetic_energy": "La 61%, Ta 34%"}, {"frequency_cm-1": 156, "symmetry": "Bu (⊥ b)", "relative_intensity": 7, "raman_active": false, "kinetic_energy": "La 59%, Ta 32%"}, {"frequency_cm-1": 164, "symmetry": "Bu (⊥ b)", "relative_intensity": 17, "raman_active": false, "kinetic_energy": "O 57%, La 34%"}, {"frequency_cm-1": 168, "symmetry": "Bg", "relative_intensity": null, "raman_active": true, "kinetic_energy": "La 52%, Ta 37%"}, {"frequency_cm-1": 178, "symmetry": "Bg", "relative_intensity": null, "raman_active": true, "kinetic_energy": "Ta 61%, O 21%, La 18%", "motion": "shifts TaO₄ groups"}, {"frequency_cm-1": 181, "symmetry": "Ag", "relative_intensity": null, "raman_active": true, "kinetic_energy": "La 76%, Ta 15%"}, {"frequency_cm-1": 199, "symmetry": "Bu (⊥ b)", "relative_intensity": 3, "raman_active": false, "kinetic_energy": "O 50%, La 27%, Ta 23%"}, {"frequency_cm-1": 217, "symmetry": "Ag", "relative_intensity": null, "raman_active": true, "kinetic_energy": "O 97%", "motion": "turns TaO₄ groups"}, {"frequency_cm-1": 247, "symmetry": "Au (∥ b)", "relative_intensity": 30, "raman_active": false, "kinetic_energy": "O 95%"}, {"frequency_cm-1": 259, "symmetry": "Au (∥ b)", "relative_intensity": 5, "raman_active": false, "kinetic_energy": "O 96%", "motion": "bends TaO₄ groups"}, {"frequency_cm-1": 284, "symmetry": "Bg", "relative_intensity": null, "raman_active": true, "kinetic_energy": "O 94%", "motion": "turns TaO₄ groups"}, {"frequency_cm-1": 311, "symmetry": "Ag", "relative_intensity": null, "raman_active": true, "kinetic_energy": "O 93%", "motion": "bends TaO₄ groups"}, {"frequency_cm-1": 316, "symmetry": "Bu (⊥ b)", "relative_intensity": 26, "raman_active": false, "kinetic_energy": "O 95%", "motion": "stretches La–O"}, {"frequency_cm-1": 326, "symmetry": "Bg", "relative_intensity": null, "raman_active": true, "kinetic_energy": "O 82%, Ta 16%", "motion": "turns TaO₄ groups"}, {"frequency_cm-1": 335, "symmetry": "Ag", "relative_intensity": null, "raman_active": true, "kinetic_energy": "O 99%", "motion": "bends TaO₄ groups"}, {"frequency_cm-1": 363, "symmetry": "Bu (⊥ b)", "relative_intensity": 22, "raman_active": false, "kinetic_energy": "O 95%", "motion": "turns TaO₄ groups"}, {"frequency_cm-1": 396, "symmetry": "Bg", "relative_intensity": null, "raman_active": true, "kinetic_energy": "O 99%", "motion": "bends TaO₄ groups"}, {"frequency_cm-1": 410, "symmetry": "Au (∥ b)", "relative_intensity": 31, "raman_active": false, "kinetic_energy": "O 94%", "motion": "bends TaO₄ groups"}, {"frequency_cm-1": 413, "symmetry": "Bg", "relative_intensity": null, "raman_active": true, "kinetic_energy": "O 98%", "motion": "bends TaO₄ groups"}, {"frequency_cm-1": 447, "symmetry": "Ag", "relative_intensity": null, "raman_active": true, "kinetic_energy": "O 99%", "motion": "bends TaO₄ groups"}, {"frequency_cm-1": 512, "symmetry": "Au (∥ b)", "relative_intensity": 2, "raman_active": false, "kinetic_energy": "O 99%", "motion": "bends TaO₄ groups"}, {"frequency_cm-1": 542, "symmetry": "Bu (⊥ b)", "relative_intensity": 100, "raman_active": false, "kinetic_energy": "O 85%", "motion": "stretches Ta–O antisymmetrically"}, {"frequency_cm-1": 617, "symmetry": "Au (∥ b)", "relative_intensity": 51, "raman_active": false, "kinetic_energy": "O 95%", "motion": "stretches Ta–O antisymmetrically"}, {"frequency_cm-1": 620, "symmetry": "Bg", "relative_intensity": null, "raman_active": true, "kinetic_energy": "O 95%", "motion": "stretches Ta–O antisymmetrically"}, {"frequency_cm-1": 634, "symmetry": "Bu (⊥ b)", "relative_intensity": 91, "raman_active": false, "kinetic_energy": "O 92%", "motion": "stretches Ta–O antisymmetrically"}, {"frequency_cm-1": 637, "symmetry": "Ag", "relative_intensity": null, "raman_active": true, "kinetic_energy": "O 93%", "motion": "stretches Ta–O antisymmetrically"}, {"frequency_cm-1": 657, "symmetry": "Bg", "relative_intensity": null, "raman_active": true, "kinetic_energy": "O 92%", "motion": "stretches Ta–O antisymmetrically"}, {"frequency_cm-1": 790, "symmetry": "Au (∥ b)", "relative_intensity": 9, "raman_active": false, "kinetic_energy": "O 100%", "motion": "stretches Ta–O symmetrically"}, {"frequency_cm-1": 803, "symmetry": "Ag", "relative_intensity": null, "raman_active": true, "kinetic_energy": "O 98%", "motion": "stretches Ta–O"}]}, "structure": {"cell": {"a": 7.251, "b": 11.479, "c": 5.153, "beta": 129.34}, "sites": [["La", "4e", 0, 0.1328, 0.25], ["Ta", "4e", 0, 0.5969, 0.25], ["O", "8f", 0.1483, 0.2967, 0.6623], ["O", "8f", 0.2299, 0.4683, 0.196]], "relaxed_in": "r²SCAN", "starting_structure": "a calculated one from the Alexandria database"}, "ground_state": {"method": "r²SCAN", "program": "dft", "energy_above_hull_meV_per_atom": 0, "magnetic_order": "none"}, "notes_on_the_results": {"notes": ["The second strongest line, at 634 cm⁻¹, is 91% as strong as the strongest, so a small error could make them change places.", "The Born charges, as means over directions and each element's atoms, are 4.47 for La, 5.50 for Ta and −2.49 for O. A line's dipole needn't follow from the mean Born charges, since their principal values run from 4.50 to 6.72 for Ta and from −4.24 to −1.19 for O."]}, "run_times": {"this_property": ["r²SCAN DFPT Γ-point phonons, permittivity and Born charges with their ground state (12 atoms, 60 k-points, further k-points of its own for the field's response): 18 s on 16 vCPUs (AMD EPYC)."]}}